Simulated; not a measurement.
{"formula": "C13H22B2N2Zn", "space_group": "P-1", "property": "band gap under pressure", "method": {"name": "r²SCAN+rVV10, from cells of slightly less and more volume with the shape and atoms relaxed, at 0 K", "program": "dft", "known_error": "In our tests of r²SCAN on nine mostly stiff crystals without moments, the gap's dE/d ln V was on average 1.0 eV from the measured one and its dE/dP 7 meV per GPa, though a soft crystal's error per GPa can be many times that."}, "notes": ["Its molecules, chains or layers are only weakly bound to one another, so the modulus, and any slope per GPa, is rough.", "The remaining notes are on the crystal's structure and ground state.", "The gap in r²SCAN+rVV10 is typically 20 to 30% too narrow, by our tests."], "values": {"gap_slope_with_pressure_meV_per_GPa": -175, "gap_slope_with_log_volume_eV": 1.86, "least_direct_gap_slope_with_log_volume_eV": 1.23, "hydrostatic_bulk_modulus_GPa": 10.6}, "structure": {"cell": {"a": 5.116, "b": 10.741, "c": 12.711, "alpha": 93.07, "beta": 90.66, "gamma": 94.55}, "sites": [["N", "2i", 0.2287, 0.2599, 0.1271], ["N", "2i", 0.2366, 0.256, 0.3921], ["H", "2i", 0.051, 0.0841, 0.4198], ["H", "2i", 0.1015, 0.4632, 0.8129], ["H", "2i", 0.0644, 0.0821, 0.0881], ["H", "2i", 0.139, 0.4621, 0.6525], ["H", "2i", 0.1575, 0.4612, 0.2765], ["H", "2i", 0.0892, 0.7319, 0.3399], ["H", "2i", 0.1135, 0.9825, 0.7516], ["H", "2i", 0.0956, 0.7238, 0.1325], ["H", "2i", 0.2279, 0.6132, 0.7422], ["H", "2i", 0.2406, 0.8361, 0.6666], ["H", "2i", 0.2194, 0.8827, 0.1469], ["H", "2i", 0.2456, 0.8389, 0.8271], ["H", "2i", 0.2229, 0.8893, 0.3379], ["H", "2i", 0.2484, 0.5971, 0.4738], ["H", "2i", 0.2811, 0.5836, -0.0041], ["H", "2i", 0.3293, 0.0504, 0.5766], ["H", "2i", 0.3414, 0.0503, 0.9303], ["H", "2i", 0.3864, 0.1824, 0.7569], ["H", "2i", 0.4962, 0.9436, 0.7498], ["H", "2i", 0.416, 0.4364, 0.153], ["H", "2i", 0.4489, 0.4254, 0.3767], ["H", "2i", 0.4712, 0.6627, 0.2384], ["Zn", "2i", 0.0051, 0.2747, 0.2607], ["B", "2i", 0.0727, 0.5165, 0.7325], ["B", "2i", 0.2694, 0.9027, 0.7492], ["C", "2i", 0.2066, 0.1528, 0.4473], ["C", "2i", 0.21, 0.1541, 0.0653], ["C", "2i", 0.275, 0.7863, 0.14], ["C", "2i", 0.2717, 0.792, 0.3395], ["C", "2i", 0.3627, 0.1345, 0.5334], ["C", "2i", 0.3655, 0.1368, 0.9787], ["C", "2i", 0.4035, 0.6696, 0.4935], ["C", "2i", 0.4069, 0.3516, 0.1025], ["C", "2i", 0.4259, 0.6599, 0.9817], ["C", "2i", 0.4286, 0.3431, 0.4223], ["C", "2i", 0.4262, 0.7607, 0.2403], ["C", "2i", 0.435, 0.7757, 0.4352], ["C", "2i", 0.4431, 0.7695, 0.0458]], "relaxed_in": "r²SCAN+rVV10", "starting_structure": "a measured one from the Crystallography Open Database"}, "ground_state": {"method": "r²SCAN+rVV10", "program": "dft", "energy_above_hull_meV_per_atom": 253, "band_gap_eV": 4.24, "magnetic_order": "none"}, "notes_on_the_results": {"notes": ["With 2% less and more volume (steps of 0.02 in ln V), and the shape and atoms relaxed, the pressure changes by +0.23 and −0.20 GPa, which is a bulk modulus of 10.6 GPa. Each 1% of volume changes a by 0.70%, b by 0.28% and c by 0.04%, and the angles too.", "The r²SCAN+rVV10 gap changes by −38 meV when squeezed and by +36 meV when stretched, so dE/d ln V is 1.86 eV and dE/dP is −174.7 meV per GPa.", "The least direct gap changes by −26 meV when squeezed and by +24 meV when stretched, so its dE/d ln V is 1.23 eV and its dE/dP is −115.9 meV per GPa.", "The remaining notes are on the crystal's structure and ground state.", "Its volume ends 6% smaller than in the measured structure from which it began. The calculation leaves out thermal and zero-point expansion."]}, "run_times": {"this_property": ["r²SCAN+rVV10 relaxation in a fixed cell, 11 runs (80 atoms, 64 k-points): from 30 s (1 step) to 2.3 min (8 steps) on 16 vCPUs, summing to 15 min.", "r²SCAN+rVV10 single point with band energies, 3 runs (80 atoms, 16 k-points, bands at 43 k-points): 22 to 29 s each on 16 vCPUs (AMD EPYC), summing to 74 s.", "Together these used 4.5 vCPU-hours."]}}